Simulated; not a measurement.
{"title": "A matched pair for the selective deposition of Ru: Ru(EtCp)₂, with MeSO₃H as the inhibitor, on Ru(0001) and on Si₃N₄", "precursor": "Ru(EtCp)₂ [bis(ethylcyclopentadienyl)ruthenium]", "inhibitor": "MeSO₃H [methanesulfonic acid]", "co-reactant": "H₂ [hydrogen]", "series": ["Selective deposition: Ru(EtCp)₂ [bis(ethylcyclopentadienyl)ruthenium], after each inhibitor, on two surfaces. The first is bare Ru(0001), and the second is amorphous Si₃N₄ with 4.3 NH₂ and 4.3 NH per nm²"], "method": "Plane-wave PAW DFT, on periodic slabs. Learned potentials quenched any glass and proposed the poses and paths, and r²SCAN+rVV10 refined the lowest, so it gives the structures, bond lengths and charges. The other functionals' energies are single points on those structures, with hybrids only where the slab has a gap. A lower pose or path may exist, and only a few sorts of first reaction were searched. On a layer those were up to three sorts at what is left of the surface, and one attack on the inhibitor.", "known_errors": "Such calculations failed our test of whether they predict a measured selectivity. A kinetic rule, which we fixed beforehand, turned their energies into a call of growth on one surface, on the other, or with no selectivity. It was right for 22 of 50 published cases (44%), where always saying “no selectivity” is right for 25. Of the 25 selective cases it got 6 and had 3 backwards, and it called 9 of the other 25 selective. Where all the functionals agreed it was right for 19 of 38. On 24 further cases it got 11, as does that same guess. This tests the slabs, the energies and that rule together, and says nothing of any one energy's accuracy. The simpler comparisons of rates that are given here weren't tested themselves, and neither they nor the methods' agreement should be read as a forecast of whether or where a film grows. Each surface is one small, ideal patch, which is taken to stay as it is. A rate is that of the most reactive site that was found, however scarce, so a face with few such sites can seem as reactive as one with many. Steps, grain boundaries, dirt, later reactions, the precursor's decomposition in the gas and the growth of nuclei are left out, so a ratio of first steps' rates isn't a film's selectivity. This method's transition states missed our check against measurements: r²SCAN+rVV10 put 18 of 19, mostly of small molecules on silicon and metals, lower against the gas than experiments do, and was off by 0.38 eV on average (76% of their mean size, or 3.7 decades in a rate at 250 °C), and rev-vdW-DF2 by 0.30 eV (59%). A second check judged r²SCAN+rVV10's mean errors by pass marks that we fixed beforehand. Its measurements are mostly of small molecules, and its desorptions mostly of weakly bound ones, near 200 K. The 55 free-energy barriers to desorption from metals were 22% off, mostly too high, which passes, but is no better than guessing one value for all (rev-vdW-DF2 was 30% off, mostly too low, and misses). Without Au and Ag r²SCAN+rVV10's error is 32%, which would miss. The 31 on bare oxides and graphite were 18% off, which passes (rev-vdW-DF2 was 29% off, and misses). The 20 prefactors of desorption were 1.5 decades off, mostly too high, which only just passes, but is no better than guessing one value for all. The 16 free-energy barriers to a first reaction on metals were 26% off, mostly too low, which misses (rev-vdW-DF2 was 26% off, mostly too low, and misses). The 14 free-energy barriers to a layer's decomposition on metals were 51% off, mostly too high, which misses, and is no better than guessing one value for all (rev-vdW-DF2 was 50% off, and misses). The worst was four times too high, in a perfect layer that left its fragments no free site, and 3 more layers gave no value. The 10 chances that a precursor reacts at a collision were 4.2 decades off, too high in 8, which misses, and is no better than guessing one value for all (rev-vdW-DF2 was 4.0 decades off, too high in 8, and misses). About half of those references are our estimates from the dose that saturates a face, whereas the calculation is for its best site. The 12 chances that H₂ or CH₄ reacts at a collision with a metal were 1.6 decades off, too high in 12, which passes (rev-vdW-DF2 was 1.0 decades off, too high in 10, and passes). The 43 full layers' densities were 27% off, which misses. On metals the outcome was right for 42 of 43 molecules that react on heating, and 18 of 27 that leave whole, which misses. Another 5 of its slowest cases hadn't ended. No rate was checked for a precursor of Mo, Ru or Hf, on a native oxide, or for any precursor on a layer. The Si₃N₄ slab isn't in its lowest form. The values here count from the slab as it was prepared, unless they say otherwise.", "definitions": "Energies are electronic ones, in eV, with no zero-point term. A binding energy, a top and a reaction energy count from the surface and the molecule apart, and are negative where they lie lower. A reaction's top is its highest saddle, or what stands in for one, and its products may lie higher still. Its barrier is that top above the whole molecule's bound state, as it's given. No barrier was searched between that state and the gas or a path's start, so the desorption barrier is taken as the binding's size. A reaction's values are those of the site where its path was followed, and its product may lie lower at another. A table of the fastest reaction's rates takes each method's own fastest at each temperature. But on a layer each reaction's way in from the gas was followed too, and gives the top where it's the harder step. A layer's loss counts from the intact layer, with any co-reactant apart. It's that of one of the better-held molecules, so a weaker one may go sooner, and the last ones later. A method that has no value for it is given r²SCAN+rVV10's in the fates. Those and the uptakes are a freshly dosed layer's, before any co-reactant. A star marks what is bound to the surface, and ·H a molecule or ligand that has taken up a hydrogen.", "rates": {"about": "Rates are by transition-state theory, from each named method's energies on r²SCAN+rVV10's structures, with a value for each temperature. The spread is the range of the methods' logarithms. rev-vdW-DF2 and optB88-vdW are close kin, so their agreement shows little. Gases are ideal, with their translation, rigid rotation, symmetry number and spin. Calculated vibrations are r²SCAN+rVV10's harmonic ones, of the whole molecule and of the surface's light atoms that it engages. A small imaginary one counts as real, and any under 50 cm⁻¹ is raised to that. Estimated vibrations come from a rule of ours, which turns a gas's rigid motions into soft vibrations and is fitted to calculated ones, so their prefactors are only typical ones. On 919 calculated states, most of them outside that fit, it misses the free energy's thermal part by 12% on average (about 13-fold in a rate at 280 °C), and by far more with bulky ligands, so it's shifted to match a like calculated state where there is one. For a bulky precursor that is bonded or reacting on an insulator's layer, that shift instead comes from fits of ours to how tightly its structure is held, made on about 4,000 calculated states. With each face left out in turn, they miss those states' thermal part by 5% on average (about threefold in a rate at 250 °C). They're less sure in the most crowded states, and at a top that is no saddle. On a conductor's layer the same fits are used, and are less sure, since they were made on insulators. They're corrected there by half of their mean miss on the clean face, for that precursor or else for others. Every site is taken to cover 0.2 nm², to match the calculated one, to ignore its neighbours and to trap each molecule that strikes it while it's empty. Desorption follows from that by detailed balance. “At once” marks a constant over kT/h, about 10¹³ s⁻¹, where this theory fails and no spread is given. A reaction's rate is how fast an unreacted site is converted for good, if that were its only reaction. A product can fall back until its by-product leaves, or until a further step uses it up, which is assumed to take a second. Only the time that a site spends unreacted is counted, so a rate can exceed that step's. A reaction with no barrier, whose product lies below the bound molecule, is taken straight from the gas, with no wait as that molecule, so its rate is an upper limit. A layer's group that leaves as a molecule counts as lost only once it's in the gas. An H atom that splits off an arriving molecule on a metal is assumed not to return. The rate includes the wait for a molecule, so it can't exceed the collisions, and methods that all reach that limit may still differ on the barrier. Tunnelling, other conformers and a weakly bound molecule's free gliding are left out, so the spread isn't the whole error. These are single steps on an ideal face, and not rates of growth.", "celsius": [150, 250, 350], "pressures_Pa": {"precursor": 10, "inhibitor": 100, "co-reactant": 100}}, "surfaces": {"Ru(0001)": {"is": "bare Ru(0001)", "work_function_eV": {"r²SCAN+rVV10": 5.15}}, "Si₃N₄": {"is": "amorphous Si₃N₄ with 4.3 NH₂ and 4.3 NH per nm²", "note": "This is one patch of 1.2 nm² of one glass, whose sites differ from each other and from other patches'. Its top has tetrahedra that share an edge, which may be unusually reactive.", "slab's_band_edges_from_the_vacuum_eV": {"r²SCAN+rVV10": {"highest_filled": -4.53, "lowest_empty": -0.76}, "HSE06-D3(BJ)": {"highest_filled": -5.15, "lowest_empty": -0.75}}}}, "precursor_on_the_clean_surfaces": {"Ru(0001)": {"cell": "1.01 nm², 64 atoms before the gas, 3×3 k-points and 510 eV", "doubts": ["Some of these results are doubtful; see the notes after them."], "whole_molecule": {"held_by": "3 bonds between its Ru and the face's Ru and 5 bonds between its C and the face's Ru", "shortest_distances_Å": {"its Ru to the face's Ru": 2.56, "its C to the face's Ru": 2.14}, "its_most_stretched_bond": "Ru–C, by 114%", "bader_charge_of_the_bound_molecule_e": -0.38, "binding_energy_eV": {"r²SCAN+rVV10": -3.15, "rev-vdW-DF2": -2.7, "optB88-vdW": -2.62, "spread": "0.53 eV (17%)"}, "vibrations": "calculated", "desorption": {"log10_prefactor_per_second_at_250_C": 18.1, "log10_rate_constant_per_second": {"r²SCAN+rVV10": [-20.3, -13.0, -8.0], "rev-vdW-DF2": [-15.0, -8.6, -4.3], "optB88-vdW": [-14.0, -7.9, -3.7], "spread": [6.3, 5.1, 4.3]}}}, "fastest_reaction_by_r²SCAN+rVV10_at_250_C": {"equation": "Ru(EtCp)₂ → C₁₄H₁₇Ru* + H*, by C–H scission", "doubts": ["Its top is the highest structure on the lowest way through all that DFT's search calculated, and may be no true saddle.", "Some of these results are doubtful; see the notes after them."], "sort": "scission of one of its C–H bonds", "lengths_at_its_top_Å": {"C–H, parting": 1.44}, "bader_charge_of_the_gas's_atoms_at_its_end_e": -0.59, "barrier_eV": {"r²SCAN+rVV10": 0.21, "rev-vdW-DF2": 0.18, "optB88-vdW": 0.22, "spread": "0.04 eV (19%)"}, "reaction_energy_eV": {"r²SCAN+rVV10": -3.94, "rev-vdW-DF2": -3.44, "optB88-vdW": -3.31, "spread": "0.63 eV (16%)"}, "vibrations": "calculated", "log10_prefactor_per_second_at_250_C": 13.0, "notes_on_the_results": {"doubts": ["An approximate top stands in for its transition state, so its rate is rough.", "On its path the molecule comes near its periodic image, so the values include that contact."]}}, "log10_rate_of_the_fastest_reaction_per_site_per_second": {"r²SCAN+rVV10": [4.2, 4.1, 4.1], "rev-vdW-DF2": [4.2, 4.1, 4.1], "optB88-vdW": [4.2, 4.1, 4.1], "spread": [0.0, 0.0, 0.0]}, "other_reactions": [{"equation": "Ru(EtCp)₂ → Ru(EtCp)* + EtCp*", "no_result": "DFT followed it, but its top, its product or its rate was unsound, so its values are left out. As calculated it wasn't clearly faster than those that are given, though it might be."}], "notes_on_the_results": {"doubts": ["The bound molecule comes within 2.3 Å of its periodic image, so its energy includes that contact.", "The bound molecule has a bond far longer than in the gas (Ru–C, by 114%), so it's only loosely called whole. Its binding, and the barriers that count from it, are those of a molecule that has already opened or partly come apart."]}}, "Si₃N₄": {"cell": "1.16 nm², 105 atoms before the gas, 1×1 k-points and 510 eV", "doubts": ["Some of these results are doubtful; see the notes after them."], "whole_molecule": {"held_by": "no bond or hydrogen bond, going by distances", "shortest_distances_Å": {"its H to the face's Si": 2.65}, "bader_charge_of_the_bound_molecule_e": -0.01, "binding_energy_eV": {"r²SCAN+rVV10": -0.91, "rev-vdW-DF2": -0.8, "optB88-vdW": -1.08, "HSE06-D3(BJ)": -1.05, "ωB97M-V": -1.04, "spread": "0.28 eV (31%)"}, "vibrations": "calculated", "desorption": {"log10_prefactor_per_second_at_250_C": 17.6, "log10_rate_constant_per_second": {"r²SCAN+rVV10": [8.0, 9.8, 11.0], "rev-vdW-DF2": [9.3, 10.9, 12.0], "optB88-vdW": [6.0, 8.2, 9.7], "HSE06-D3(BJ)": [6.3, 8.5, 9.9], "ωB97M-V": [6.5, 8.6, 10.0], "spread": [3.3, 2.7, 2.3]}}}, "fastest_reaction_by_r²SCAN+rVV10_at_250_C": {"equation": "N–H* + Ru(EtCp)₂ → N–Ru(EtCp)* + EtCpH", "doubts": ["Some of these results are doubtful; see the notes after them."], "sort": "exchange of its EtCp with the face's N–H", "lengths_at_its_top_Å": {"N–H, parting": 1.43, "H–C, forming": 1.29, "Ru–N, forming": 2.11}, "barrier_eV": {"r²SCAN+rVV10": 2.53, "rev-vdW-DF2": 2.42, "optB88-vdW": 2.37, "HSE06-D3(BJ)": 2.73, "ωB97M-V": 3.03, "spread": "0.66 eV (26%)"}, "reaction_energy_with_the_by_product_in_the_gas_eV": {"r²SCAN+rVV10": 1.74, "rev-vdW-DF2": 1.67, "optB88-vdW": 1.47, "HSE06-D3(BJ)": 1.69, "ωB97M-V": 1.82, "spread": "0.35 eV (20%)"}, "desorption_barrier_of_the_by_product_eV": {"r²SCAN+rVV10": 0.66, "rev-vdW-DF2": 0.56, "optB88-vdW": 0.74, "HSE06-D3(BJ)": 0.54, "ωB97M-V": 0.48, "spread": "0.26 eV (39%)"}, "vibrations": "calculated", "log10_prefactor_per_second_at_250_C": 12.3, "notes_on_the_results": {"doubts": ["A stretch of its way has no located saddle, and a higher one may lie there.", "A path with a saddle 0.18 eV lower was passed over, for its poorer product or its other stages."]}}, "log10_rate_of_the_fastest_reaction_per_site_per_second": {"r²SCAN+rVV10": [-20.0, -16.4, -14.0], "rev-vdW-DF2": [-20.1, -16.5, -14.1], "optB88-vdW": [-16.2, -13.4, -11.4], "HSE06-D3(BJ)": [-20.8, -17.1, -14.5], "ωB97M-V": [-24.4, -20.1, -17.0], "spread": [8.2, 6.7, 5.6]}, "notes_on_the_results": {"doubts": ["The bound molecule comes within 2.7 Å of its periodic image, so its energy includes that contact."]}}}, "inhibitor_on_the_clean_surfaces": {"Ru(0001)": {"cell": "1.01 nm², 64 atoms before the gas, 3×3 k-points and 540 eV", "doubts": ["Some of these results are doubtful; see the notes after them."], "whole_molecule": {"held_by": "2 bonds between its O and the face's Ru", "shortest_distances_Å": {"its O to the face's Ru": 2.29}, "its_most_stretched_bond": "O–H, by 6%", "bader_charge_of_the_bound_molecule_e": -0.06, "binding_energy_eV": {"r²SCAN+rVV10": -1.14, "rev-vdW-DF2": -0.86, "optB88-vdW": -0.89, "spread": "0.28 eV (25%)"}, "vibrations": "calculated", "desorption": {"log10_prefactor_per_second_at_250_C": 17.2, "log10_rate_constant_per_second": {"r²SCAN+rVV10": [4.0, 6.5, 8.2], "rev-vdW-DF2": [7.4, 9.3, 10.5], "optB88-vdW": [6.9, 8.9, 10.2], "spread": [3.4, 2.8, 2.3]}}}, "fastest_reaction_by_r²SCAN+rVV10_at_250_C": {"equation": "MeSO₃H → O₃SMe* + H*, by O–H scission", "sort": "scission of its O–H bond", "lengths_at_its_top_Å": {"O–H, parting": 1.18}, "bader_charge_of_the_gas's_atoms_at_its_end_e": -0.93, "barrier_eV": {"r²SCAN+rVV10": 0.07, "rev-vdW-DF2": 0.08, "optB88-vdW": 0.1, "spread": "0.03 eV"}, "top_eV": {"r²SCAN+rVV10": -1.08, "rev-vdW-DF2": -0.78, "optB88-vdW": -0.79, "spread": "0.30 eV (28%)"}, "vibrations": "calculated"}, "log10_rate_of_the_fastest_reaction_per_site_per_second": {"r²SCAN+rVV10": [5.4, 5.4, 5.3], "rev-vdW-DF2": [5.4, 5.4, 5.3], "optB88-vdW": [5.4, 5.4, 5.3], "spread": [0.0, 0.0, 0.0]}, "other_reactions": [{"equation": "MeSO₃H → CH₃O₃S* + H*, by C–H scission", "doubts": ["Some of these results are doubtful; see the notes after them."], "notes_on_the_results": {"doubts": ["Its reaction energy is that of a lower form of the product, to which no way was calculated."]}}, {"equation": "MeSO₃H → CH₃SO₂* + HO*", "no_result": "DFT followed it, but its top, its product or its rate was unsound, so its values are left out. As calculated it wasn't clearly faster than those that are given, though it might be."}], "notes_on_the_results": {"doubts": ["The search for poses also met a reacted state (MeSO₃H → CH₃SO₂* + HO*) at about -3.3 eV in r²SCAN+rVV10, below the bound molecule and every product on the surface that is given. No path to it is given, so the molecule may be held more firmly than these values and rates suggest."]}}, "Si₃N₄": {"cell": "1.16 nm², 105 atoms before the gas, 1×1 k-points and 540 eV", "doubts": ["Some of these results are doubtful; see the notes after them."], "whole_molecule": {"held_by": "1 hydrogen bond between its H and the face's N and 2 hydrogen bonds between its O and the face's H", "shortest_distances_Å": {"its H to the face's N": 1.52, "its O to the face's H": 2.1}, "its_most_stretched_bond": "O–H, by 11%", "bader_charge_of_the_bound_molecule_e": -0.13, "binding_energy_eV": {"r²SCAN+rVV10": -1.1, "rev-vdW-DF2": -1.0, "optB88-vdW": -1.09, "HSE06-D3(BJ)": -1.17, "ωB97M-V": -1.03, "spread": "0.17 eV (15%)"}, "vibrations": "calculated", "desorption": {"log10_prefactor_per_second_at_250_C": 17.5, "log10_rate_constant_per_second": {"r²SCAN+rVV10": [4.9, 7.3, 9.0], "rev-vdW-DF2": [6.1, 8.3, 9.8], "optB88-vdW": [5.0, 7.4, 9.0], "HSE06-D3(BJ)": [4.1, 6.7, 8.4], "ωB97M-V": [5.7, 8.0, 9.5], "spread": [2.0, 1.6, 1.4]}}}, "fastest_reaction_by_r²SCAN+rVV10_at_250_C": {"equation": "NH₂* + MeSO₃H → O₃SMe* + NH₃", "sort": "condensation of its O–H with the face's N–H group", "lengths_at_its_top_Å": {"O–H, parting": 5.25, "H–N, forming": 1.02, "Si–O, forming": 1.71}, "barrier_eV": {"r²SCAN+rVV10": 0.49, "rev-vdW-DF2": 0.47, "optB88-vdW": 0.44, "HSE06-D3(BJ)": 0.53, "ωB97M-V": 0.38, "spread": "0.15 eV (31%)"}, "top_eV": {"r²SCAN+rVV10": -0.61, "rev-vdW-DF2": -0.52, "optB88-vdW": -0.65, "HSE06-D3(BJ)": -0.64, "ωB97M-V": -0.65, "spread": "0.13 eV (21%)"}, "reaction_energy_with_the_by_product_in_the_gas_eV": {"r²SCAN+rVV10": -1.02, "rev-vdW-DF2": -0.96, "optB88-vdW": -1.06, "HSE06-D3(BJ)": -1.08, "ωB97M-V": -1.06, "spread": "0.12 eV (12%)"}, "desorption_barrier_of_the_by_product_eV": {"r²SCAN+rVV10": 0.35, "rev-vdW-DF2": 0.32, "optB88-vdW": 0.38, "HSE06-D3(BJ)": 0.35, "ωB97M-V": 0.35, "spread": "0.06 eV (17%)"}, "vibrations": "calculated", "log10_prefactor_per_second_at_250_C": 12.3}, "log10_rate_of_the_fastest_reaction_per_site_per_second": {"r²SCAN+rVV10": [5.4, 4.6, 4.0], "rev-vdW-DF2": [5.4, 3.9, 3.2], "optB88-vdW": [5.4, 4.9, 4.2], "HSE06-D3(BJ)": [5.4, 5.1, 4.2], "ωB97M-V": [5.4, 4.9, 4.2], "spread": [0.0, 1.2, 1.0]}, "other_reactions": [{"equation": "MeSO₃H → CH₃SO₃* + H*", "notes_on_the_results": {"doubts": ["No barrier was found.", "At 250 °C its product mostly falls back."]}}, {"equation": "MeSO₃H → O₃SMe* + H*, by O–H scission, opening one of the face's Si–N bonds", "doubts": ["Some of these results are doubtful; see the notes after them."], "notes_on_the_results": {"doubts": ["At 250 °C its product mostly falls back.", "One of its bonds parts where no saddle was located, so its saddle is that of another stage."]}}], "notes_on_the_results": {"doubts": ["One of its paths starts from a minimum at about -1.6 eV in r²SCAN+rVV10, which lies below the bound molecule but wasn't counted as whole. A molecule that settles there is held more firmly, and may face higher barriers, than is given."]}}}, "inhibitor_layers": {"Ru(0001)": {"form": "a layer of CH₃SO₃ from MeSO₃H, held by O–Ru bonds (MeSO₃H → CH₃SO₃* + ½ H₂)", "molecules_in_the_cell": 9, "molecules_per_nm2": 5.7, "height_Å": 4.8, "bonds_to_the_face": {"O–Ru": {"for_each_molecule": 2.8, "mean_Å": 2.18}}, "share_of_the_face_hidden_from_above": 0.99, "widest_opening_from_above_Å": 0.2, "widest_opening_with_one_missing_Å": 2.5, "energy_of_adding_the_first_eV": {"r²SCAN+rVV10": -2.24, "rev-vdW-DF2": -1.87, "optB88-vdW": -1.96, "spread": "0.37 eV (17%)"}, "loss_by_heat": {"doubts": ["An acid's layer on a metal may also decompose by C–H scission, which wasn't searched, and so may go far sooner than this.", "Some of these results are doubtful; see the notes after them."], "top_eV": {"r²SCAN+rVV10": 1.57, "rev-vdW-DF2": 1.31, "optB88-vdW": 1.26, "spread": "0.31 eV (20%)"}, "vibrations": "calculated and estimated", "log10_rate_of_crossing_its_top_per_molecule_per_second": {"r²SCAN+rVV10": [-2.6, 0.7, 3.0], "rev-vdW-DF2": [0.5, 3.2, 5.1], "optB88-vdW": [1.0, 3.7, 5.5], "spread": [3.6, 3.0, 2.5]}, "notes_on_the_results": {"doubts": ["By r²SCAN+rVV10 at 250 °C its product mostly falls back, so its rate of crossing is an upper limit on its decomposing by this path.", "In CH₃O₃S* → CH₃* + O₃S* nothing was followed to the gas. Its products lie where the path ended, which may be far above their lowest places. So the molecule may decompose nearly as fast as it crosses that top."]}}, "loss_by_H₂": {"equation": "CH₃O₃S* + H₂ → MeSO₃H + H*", "doubts": ["Some of these results are doubtful; see the notes after them."], "top_eV": {"r²SCAN+rVV10": 0.8, "rev-vdW-DF2": 0.82, "optB88-vdW": 0.88, "spread": "0.08 eV (10%)"}, "note": "In r²SCAN+rVV10 its top is crossed far faster than this, and the rate is set by the escape of what leaves.", "reaction_energy_with_the_by_product_adsorbed_eV": {"r²SCAN+rVV10": 0.7, "rev-vdW-DF2": 0.72, "optB88-vdW": 0.77, "spread": "0.07 eV (10%)"}, "reaction_energy_with_the_by_product_in_the_gas_eV": {"r²SCAN+rVV10": 2.1, "rev-vdW-DF2": 1.68, "optB88-vdW": 1.88, "spread": "0.42 eV (20%)"}, "vibrations": "calculated", "log10_rate_per_molecule_per_second": {"r²SCAN+rVV10": [-15.5, -10.6, -7.3], "rev-vdW-DF2": [-10.4, -6.5, -3.9], "optB88-vdW": [-12.8, -8.4, -5.5], "spread": [5.1, 4.1, 3.4]}, "notes_on_the_results": {"doubts": ["A stretch of its way has no located saddle, and a higher one may lie there.", "The layer is crowded, in that its weakest molecule gains 1.0 eV less than a lone one in r²SCAN+rVV10. Any one molecule's loss can relieve that, so a fast loss may only thin the layer."]}}}, "Si₃N₄": {"form": "a layer of CH₃SO₃ from MeSO₃H, held by O–Si bonds, in place of some of the face's NH₂ (MeSO₃H + NH₂* → CH₃SO₃* + NH₃)", "molecules_in_the_cell": 4, "molecules_per_nm2": 3.4, "height_Å": 2.9, "bonds_to_the_face": {"O–Si": {"for_each_molecule": 1.0, "mean_Å": 1.69}}, "hydrogen_bonds": {"the face's N–H to its O": {"for_each_molecule": 0.8, "mean_Å": 2.13}}, "share_of_the_face_hidden_from_above": 0.76, "widest_opening_from_above_Å": 2.8, "widest_opening_with_one_missing_Å": 4.8, "face's_protons_left_in_the_cell": {"N–H": 7}, "energy_of_adding_the_first_eV": {"r²SCAN+rVV10": -1.12, "rev-vdW-DF2": -1.02, "optB88-vdW": -1.16, "HSE06-D3(BJ)": -1.19, "ωB97M-V": -1.2, "spread": "0.18 eV (16%)"}, "loss_by_heat": {"equation": "CH₃O₃S* + H* → MeSO₃H", "doubts": ["Some of these results are doubtful; see the notes after them."], "top_eV": {"r²SCAN+rVV10": 3.26, "rev-vdW-DF2": 3.01, "optB88-vdW": 3.03, "HSE06-D3(BJ)": 3.3, "ωB97M-V": 3.28, "spread": "0.29 eV (9%)"}, "note": "In r²SCAN+rVV10 its top is crossed far faster than this, and the rate is set by the escape of what leaves.", "reaction_energy_with_the_by_product_adsorbed_eV": {"r²SCAN+rVV10": 3.18, "rev-vdW-DF2": 2.95, "optB88-vdW": 2.98, "HSE06-D3(BJ)": 3.22, "ωB97M-V": 3.24, "spread": "0.29 eV (9%)"}, "reaction_energy_with_the_by_product_in_the_gas_eV": {"r²SCAN+rVV10": 4.32, "rev-vdW-DF2": 4.01, "optB88-vdW": 4.24, "HSE06-D3(BJ)": 4.44, "ωB97M-V": 4.44, "spread": "0.43 eV (10%)"}, "vibrations": "calculated", "log10_rate_per_molecule_per_second": {"r²SCAN+rVV10": [-32.0, -22.4, -15.9], "rev-vdW-DF2": [-28.3, -19.4, -13.4], "optB88-vdW": [-31.0, -21.6, -15.2], "HSE06-D3(BJ)": [-33.5, -23.6, -16.9], "ωB97M-V": [-33.4, -23.5, -16.8], "spread": [5.2, 4.2, 3.5]}, "notes_on_the_results": {"doubts": ["Another proposed path, which might be lower, came to nothing in DFT.", "The layer is crowded, in that its weakest molecule gains 0.3 eV less than a lone one in r²SCAN+rVV10. Any one molecule's loss can relieve that, so a fast loss may only thin the layer."]}}, "loss_by_H₂": {"equation": "CH₃O₃S* + H₂ → MeSO₃H + H*", "doubts": ["Some of these results are doubtful; see the notes after them."], "top_eV": {"r²SCAN+rVV10": 2.05, "rev-vdW-DF2": 2.04, "optB88-vdW": 2.14, "HSE06-D3(BJ)": 2.01, "ωB97M-V": 2.23, "spread": "0.22 eV (11%)"}, "reaction_energy_with_the_by_product_in_the_gas_eV": {"r²SCAN+rVV10": 1.62, "rev-vdW-DF2": 1.49, "optB88-vdW": 1.71, "HSE06-D3(BJ)": 1.61, "ωB97M-V": 1.69, "spread": "0.22 eV (14%)"}, "vibrations": "calculated", "log10_rate_per_molecule_per_second": {"r²SCAN+rVV10": [-22.1, -17.3, -14.1], "rev-vdW-DF2": [-22.0, -17.2, -14.0], "optB88-vdW": [-23.2, -18.2, -14.8], "HSE06-D3(BJ)": [-21.6, -16.9, -13.7], "ωB97M-V": [-24.2, -19.0, -15.5], "spread": [2.6, 2.1, 1.8]}, "notes_on_the_results": {"doubts": ["The layer is crowded, in that its weakest molecule gains 0.3 eV less than a lone one in r²SCAN+rVV10. Any one molecule's loss can relieve that, so a fast loss may only thin the layer."]}}}}, "precursor_on_a_full_layer": {"Ru(0001)": {"note": "These take the layer as given, though r²SCAN+rVV10 doesn't show it to stay at 250 or 350 °C.", "cell": "1.57 nm², with 172 atoms in the slab and its layer, 2×2 k-points and a cutoff of 540 eV", "not_searched": ["The clean face's reaction Ru(EtCp)₂ → Ru(EtCp)* + EtCp* wasn't searched here."], "whole_molecule": {"held_by": "no bond or hydrogen bond, going by distances", "shortest_distances_Å": {"its H to an inhibitor's O": 2.32}, "height_of_its_Ru_above_the_undisturbed_layer's_highest_heavy_atom_Å": 1.8, "bader_charge_of_the_bound_molecule_e": 0.04, "binding_energy_eV": {"r²SCAN+rVV10": -0.84, "rev-vdW-DF2": -0.68, "optB88-vdW": -0.98, "spread": "0.30 eV (36%)"}, "vibrations": "estimated", "desorption": {"log10_prefactor_per_second_at_250_C": 18.2, "log10_rate_constant_per_second": {"r²SCAN+rVV10": [9.6, 11.2, 12.4], "rev-vdW-DF2": [11.4, 12.8, "at once"], "optB88-vdW": [7.9, 9.9, 11.2], "spread": [3.5, 2.9, null]}}}, "fastest_reaction_by_r²SCAN+rVV10_at_250_C": {"equation": "Ru(EtCp)₂ → C₁₄H₁₇Ru* + H*, by C–H scission", "doubts": ["Some of these results are doubtful; see the notes after them."], "sort": "scission of one of its C–H bonds", "lengths_at_its_top_Å": {"C–H, parting": 1.65}, "barrier_eV": {"r²SCAN+rVV10": 2.47, "rev-vdW-DF2": 2.04, "optB88-vdW": 2.07, "spread": "0.43 eV (17%)"}, "top_eV": {"r²SCAN+rVV10": 1.63, "rev-vdW-DF2": 1.36, "optB88-vdW": 1.09, "spread": "0.54 eV (33%)"}, "reaction_energy_eV": {"r²SCAN+rVV10": 0.89, "rev-vdW-DF2": 0.71, "optB88-vdW": 0.52, "spread": "0.37 eV (42%)"}, "vibrations": "estimated", "log10_prefactor_per_second_at_250_C": 12.6, "notes_on_the_results": {"doubts": ["By r²SCAN+rVV10 at 250 °C its H could return within a second, so its rate holds only if that H is carried off.", "The search moved inhibitors by up to 6.2 Å across the face, and the energies include that. No barrier to those moves was calculated, so the layer may block more than this shows.", "Other bonds changed too, or an inhibitor was pushed up, and the energies include that."]}}, "log10_rate_of_the_fastest_reaction_per_site_per_second": {"r²SCAN+rVV10": [-19.7, -16.3, -13.9], "rev-vdW-DF2": [-16.4, -13.7, -11.7], "optB88-vdW": [-13.3, -11.1, -9.6], "spread": [6.4, 5.2, 4.3]}, "notes_on_the_results": {"doubts": ["The search met a form of the layer that lies 0.38 eV below the one that it was given, and its energies count from that."]}}, "Si₃N₄": {"cell": "1.16 nm², with 125 atoms in the slab and its layer, 1×1 k-points and a cutoff of 540 eV", "whole_molecule": {"held_by": "no bond or hydrogen bond, going by distances", "shortest_distances_Å": {"its C to an inhibitor's H": 2.5}, "height_of_its_Ru_above_the_undisturbed_layer's_highest_heavy_atom_Å": 2.4, "bader_charge_of_the_bound_molecule_e": 0.02, "binding_energy_eV": {"r²SCAN+rVV10": -0.78, "rev-vdW-DF2": -0.68, "optB88-vdW": -0.99, "HSE06-D3(BJ)": -0.84, "ωB97M-V": -0.89, "spread": "0.31 eV (40%)"}, "vibrations": "estimated", "desorption": {"log10_prefactor_per_second_at_250_C": 18.2, "log10_rate_constant_per_second": {"r²SCAN+rVV10": [10.3, 11.9, 12.9], "rev-vdW-DF2": [11.4, 12.8, "at once"], "optB88-vdW": [7.8, 9.8, 11.2], "HSE06-D3(BJ)": [9.6, 11.2, 12.4], "ωB97M-V": [9.0, 10.8, 12.0], "spread": [3.6, 3.0, null]}}}, "fastest_reaction_by_r²SCAN+rVV10_at_250_C": {"equation": "N–H* + Ru(EtCp)₂ → N–Ru(EtCp)* + EtCpH", "doubts": ["Its way in between the inhibitors wasn't followed all the way from the gas, and may have a higher point."], "sort": "exchange of its EtCp with the face's N–H", "lengths_at_its_top_Å": {"N–H, parting": 1.37, "H–C, forming": 1.39, "Ru–N, forming": 2.35}, "barrier_eV": {"r²SCAN+rVV10": 4.38, "rev-vdW-DF2": 4.48, "optB88-vdW": 4.37, "HSE06-D3(BJ)": 4.57, "ωB97M-V": 4.66, "spread": "0.29 eV (7%)"}, "top_eV": {"r²SCAN+rVV10": 3.61, "rev-vdW-DF2": 3.8, "optB88-vdW": 3.38, "HSE06-D3(BJ)": 3.73, "ωB97M-V": 3.77, "spread": "0.42 eV (12%)"}, "reaction_energy_with_the_by_product_in_the_gas_eV": {"r²SCAN+rVV10": 3.14, "rev-vdW-DF2": 3.16, "optB88-vdW": 2.91, "HSE06-D3(BJ)": 3.1, "ωB97M-V": 3.13, "spread": "0.25 eV (8%)"}, "desorption_barrier_of_the_by_product_eV": {"r²SCAN+rVV10": 0.35, "rev-vdW-DF2": 0.27, "optB88-vdW": 0.48, "HSE06-D3(BJ)": 0.35, "ωB97M-V": 0.43, "spread": "0.21 eV (60%)"}, "vibrations": "estimated", "log10_prefactor_per_second_at_250_C": 12.4}, "log10_rate_of_the_fastest_reaction_per_site_per_second": {"r²SCAN+rVV10": [-44.3, -36.2, -30.7], "rev-vdW-DF2": [-46.5, -38.0, -32.2], "optB88-vdW": [-41.5, -34.0, -28.8], "HSE06-D3(BJ)": [-45.7, -37.4, -31.7], "ωB97M-V": [-46.2, -37.7, -32.0], "spread": [5.0, 4.0, 3.4]}}}, "precursor_on_a_layer_with_one_molecule_missing": {"Ru(0001)": {"note": "These take the layer as given, though r²SCAN+rVV10 doesn't show it to stay at 250 or 350 °C.", "cell": "1.57 nm², with 164 atoms in the slab and its layer, 2×2 k-points and a cutoff of 540 eV", "not_searched": ["The clean face's reaction Ru(EtCp)₂ → Ru(EtCp)* + EtCp* wasn't searched here."], "whole_molecule": {"held_by": "no bond or hydrogen bond, going by distances", "shortest_distances_Å": {"its C to an inhibitor's H": 2.5}, "height_of_its_Ru_above_the_undisturbed_layer's_highest_heavy_atom_Å": 2.5, "bader_charge_of_the_bound_molecule_e": 0.02, "binding_energy_eV": {"r²SCAN+rVV10": -0.86, "rev-vdW-DF2": -0.71, "optB88-vdW": -1.01, "spread": "0.30 eV (35%)"}, "vibrations": "estimated", "desorption": {"log10_prefactor_per_second_at_250_C": 18.2, "log10_rate_constant_per_second": {"r²SCAN+rVV10": [9.3, 11.0, 12.2], "rev-vdW-DF2": [11.1, 12.5, "at once"], "optB88-vdW": [7.5, 9.6, 11.0], "spread": [3.6, 2.9, null]}}}, "fastest_reaction_by_r²SCAN+rVV10_at_250_C": {"equation": "Ru(EtCp)₂ → C₁₄H₁₇Ru* + H*, by C–H scission", "doubts": ["Some of these results are doubtful; see the notes after them."], "sort": "scission of one of its C–H bonds", "lengths_at_its_top_Å": {"C–H, parting": 1.85}, "barrier_eV": {"r²SCAN+rVV10": 1.54, "rev-vdW-DF2": 1.66, "optB88-vdW": 1.77, "spread": "0.23 eV (15%)"}, "reaction_energy_eV": {"r²SCAN+rVV10": 0.62, "rev-vdW-DF2": 0.91, "optB88-vdW": 0.72, "spread": "0.29 eV (47%)"}, "vibrations": "estimated", "log10_prefactor_per_second_at_250_C": 12.4, "notes_on_the_results": {"doubts": ["By r²SCAN+rVV10 at 250 °C its H could return within a second, so its rate holds only if that H is carried off."]}}, "log10_rate_of_the_fastest_reaction_per_site_per_second": {"r²SCAN+rVV10": [-8.7, -7.5, -6.6], "rev-vdW-DF2": [-12.0, -10.1, -8.8], "optB88-vdW": [-9.7, -8.2, -7.2], "spread": [3.3, 2.6, 2.2]}}, "Si₃N₄": {"cell": "1.16 nm², with 120 atoms in the slab and its layer, 1×1 k-points and a cutoff of 540 eV", "whole_molecule": {"held_by": "no bond or hydrogen bond, going by distances", "shortest_distances_Å": {"its C to the face's H": 2.33}, "height_of_its_Ru_above_the_undisturbed_layer's_highest_heavy_atom_Å": 1.1, "bader_charge_of_the_bound_molecule_e": 0.04, "binding_energy_eV": {"r²SCAN+rVV10": -0.89, "rev-vdW-DF2": -0.78, "optB88-vdW": -1.13, "HSE06-D3(BJ)": -0.98, "ωB97M-V": -1.03, "spread": "0.35 eV (39%)"}, "vibrations": "estimated", "desorption": {"log10_prefactor_per_second_at_250_C": 18.2, "log10_rate_constant_per_second": {"r²SCAN+rVV10": [9.0, 10.8, 12.0], "rev-vdW-DF2": [10.2, 11.8, 12.8], "optB88-vdW": [6.1, 8.5, 10.0], "HSE06-D3(BJ)": [7.8, 9.9, 11.2], "ωB97M-V": [7.3, 9.4, 10.8], "spread": [4.1, 3.3, 2.8]}}}, "log10_rate_of_the_fastest_reaction_per_site_per_second": {"r²SCAN+rVV10": [-31.8, -26.0, -22.0], "rev-vdW-DF2": [-32.3, -26.4, -22.4], "optB88-vdW": [-27.0, -22.2, -18.8], "HSE06-D3(BJ)": [-33.7, -27.6, -23.4], "ωB97M-V": [-35.3, -28.9, -24.4], "spread": [8.3, 6.7, 5.6]}}}, "comparison": {"about": "These are calculated steps on ideal slabs, and no forecast of whether or where a film grows, even where the methods agree. A rule that we built on such steps called 22 of 50 published cases of selective deposition rightly (44%), where always saying “no selectivity” gets 25. What follows comes from the same states as the rates above. The precursor's uptake is how often an empty site gains it for at least a second. Where the bound molecule stays that long, every collision is assumed to count, less any that a calculated saddle before that state turns back. Otherwise it's the collisions times the chance of its likeliest reaction that leaves its central atom there. It has a range where a product can fall back or carry that atom off, or where the whole molecule, if it ignored its neighbours, would fill most sites but leaves within a second, as the further step that uses that state up takes a second or no time. Where r²SCAN+rVV10 has a by-product leave within that second, its calculated exit is the further step, and gives no range. By our own criterion the inhibitor stays where a lone molecule takes the layer's form within 100 s at 100 Pa, and then can't return to the gas within a second. A form that loses an H to a metal, or an acidic one to a bare metallic nitride's N or a metal's adsorbed O (whose hop to the metal is assumed), stays instead unless it's over 0.2 eV uphill in free energy, with that H adsorbed or gone as H₂ at 0.1 Pa, and always where we lack the H's energy. The layer is then taken to be complete, unless heat removes one of its molecules, or takes one over the top of a scission on a metal (other than a β hydrogen's), within a second, which may only thin it, and the precursor then has no rate. Nor has it where a form that wouldn't last crosses such a top, or loses one of two fragments other than H, sooner than it returns to the gas. Otherwise, where no form stays the surface is taken to be clean, though a few molecules may still break there, and where only another form does, whose layer wasn't calculated, the precursor has no rate. A layer is full by our own cut-off on what a further molecule gains, and a missing molecule's site is as it was before the inhibitor came. Further bonds, cross-links and reactions of a molecule's leftover ligands are left out, and only a few sorts of loss were searched. A form that has given off a by-product is assumed not to return, though on a hydroxylated oxide it might, by taking a neighbouring OH's proton.", "the_inhibitor's_fate": {"Ru(0001)": {"note": "These leave out a possible way of decomposing, which wasn't searched.", "r²SCAN+rVV10": ["stays", "thins or decomposes", "thins or decomposes"], "rev-vdW-DF2": ["thins or decomposes", "thins or decomposes", "thins or decomposes"], "optB88-vdW": ["thins or decomposes", "thins or decomposes", "thins or decomposes"]}, "Si₃N₄": {"r²SCAN+rVV10": ["stays", "stays", "stays"], "rev-vdW-DF2": ["stays", "stays", "stays"], "optB88-vdW": ["stays", "stays", "stays"], "HSE06-D3(BJ)": ["stays", "stays", "stays"], "ωB97M-V": ["stays", "stays", "stays"]}}, "log10_of_the_precursor's_uptake_on_Ru(0001)_over_that_on_Si₃N₄": {"without the inhibitor": {"r²SCAN+rVV10": [24.2, 20.6, 18.1], "rev-vdW-DF2": [24.3, 20.7, 18.2], "optB88-vdW": [20.4, 17.5, 15.5], "spread": [3.9, 3.2, 2.7]}}, "at_250_C": {"without the inhibitor": "By r²SCAN+rVV10, on Ru(0001) the precursor binds by 3.2 eV and stays, and is assumed to be taken up at every collision, which is an upper limit, as any barrier on its way in is left out. On Ru(0001) its bound state already has a bond far longer than in the gas, and so is partly reacted. On Si₃N₄ the precursor is taken up by reacting (N–H* + Ru(EtCp)₂ → N–Ru(EtCp)* + EtCpH), at under 10^-10 s⁻¹. On Si₃N₄ part of that reaction's way has no calculated top, so the rate may be too high. On Si₃N₄ that reaction may have an easier way than the one that is given, so the rate may be too low. Its calculated uptake is at least tenfold faster on Ru(0001) by all 3 methods."}}, "run_times": {"about": "Measured hours of all the calculations that this pair draws on, most of which other records share. A card is a GPU.", "programs": ["dft", "dft", "PET-MAD-S 1.6.0", "dft-python", "simple-dftd3 1.7"], "r²SCAN+rVV10": {"core_hours": 2209.24, "card_hours": 0.31}, "rev-vdW-DF2": {"core_hours": 259.31}, "optB88-vdW": {"core_hours": 329.3}, "HSE06-D3(BJ)": {"core_hours": 1.28, "card_hours": 0.2}, "ωB97M-V": {"core_hours": 1.46, "card_hours": 0.41}, "searches, and other runs": {"core_hours": 922.23, "card_hours": 0.28}}}